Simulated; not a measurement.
{"material": "amorphous Ge₁₃Se₄₉Te₃₈", "family": "infrared chalcogenide glasses", "design": {"base": "Se", "second": "Ge", "second_percent": 13, "third": "Te", "third_percent": 38, "fourth": null, "fourth_percent": 0}, "nominal_atomic_percent": {"Ge": 13.0, "Se": 49.0, "Te": 38.0}, "method": "A learned potential (a NEP) cooled 6 melts of about 100 atoms (starting temperature 1200 K) at 0.7 K/ps, under 0.3 GPa, and another, PET-MAD, annealed them. r²SCAN+rVV10 then relaxed each glass's atoms and volume at 0 K. The melts were cooled under a load, which was chosen to bring six trial glasses near their measured densities. So fast a quench leaves more disorder than a real glass has, and the composition may really crystallise or unmix. VASP then calculated the cells in r²SCAN+rVV10 at one k-point, without spin. A cell counts as relaxed if no force is over 0.15 eV/Å. A learned potential proposes how the ions follow a strain or a field, and directions in which it slides are pinned. That can leave one cell's modulus a fifth too high. The moduli are Voigt's averages, an upper bound. Neighbours are counted within 0.4 Å of the sum of their covalent radii but not across four-membered rings, and their means are over the atoms. The mean bond length averages each kind of bond's median. The formation energy is from the elements' crystals and molecules, whose runs had their own cutoff and k-meshes, with no correction. The electrons' responses are plain r²SCAN's. The spectrum is of independent electrons on a finer mesh, with the empty bands raised by HSE06's shift. Tauc's line is fitted where α is 100,000 to 400,000 per cm. The index is at 1550 nm, from that spectrum alone. The index leaves out the defects' absorption, below the Tauc gap or under 0.25 eV in r²SCAN. A nearly gapless cell's index can be a fifth from the others'.", "check_against_measurements": {"summary": "Against measurements on chalcogenide films and glasses, this method's mean error, and its root-mean-square error in a change, were: density 3% low and 4% (32 cases, and 1 with no value); Young's modulus 14% low and 20% (32 cases); index 7% high and 11% (18 cases); dielectric constant κ 4% high and 24% (8 cases, and 2 with no value); Tauc gap 22% low and 29% (27 cases). Over amorphous materials of all sorts, they were 1% high and 2% for 50 bond lengths, and 1% high and 13% for 53 coordination numbers. Between like materials the Tauc gap did no better than predicting no change. There were too few cases to judge dielectric constant κ. No formation energy or thermal conductivity was compared.", "properties": {"density": {"bar": "met", "least_change_taken_as_resolved": "10%"}, "Young's modulus": {"bar": "missed, with an error in a change of 20%, against a bar of 13% and 44% for predicting no change", "least_change_taken_as_resolved": "22%"}, "refractive index": {"bar": "missed, with an error in a change of 11%, against a bar of 3.5% and 22% for predicting no change", "least_change_taken_as_resolved": "13%"}, "mean bond length": {"bar": "missed, with an error in a change of 2.7% among films, against a bar of 2% and 22% for predicting no change", "least_change_taken_as_resolved": "4%"}, "mean coordination number": {"bar": "missed, with an error in a change of 13% (15% among films), against a bar of 10% and 69% for predicting no change", "least_change_taken_as_resolved": "17%"}}, "failed": {"Tauc gap, between like materials": "an error in a change of 29%, against a bar of 9% and 24% for predicting no change"}}, "remarks": ["Tauc's line is fitted to the cells' mean r²SCAN spectrum of independent electrons, raised by that much, where α is 100,000 to 400,000 cm⁻¹."], "density_g_per_cm3": {"mean": 4.902, "standard_error": 0.028, "cells": 6}, "youngs_modulus_gpa": {"mean": 16.438, "standard_error": 0.853, "cells": 6}, "refractive_index": {"mean": 3.459, "standard_error": 0.078, "cells": 4}, "tauc_gap_ev": {"mean": 0.934, "standard_error": 0.08, "cells": 4}, "mean_coordination": {"mean": 2.34, "standard_error": 0.026, "cells": 6}, "mean_bond_length_angstrom": {"mean": 2.533, "standard_error": 0.008, "cells": 6}, "formation_energy_ev_per_atom": {"mean": -0.017, "standard_error": 0.002, "cells": 6}, "reuss_lower_bound_on_youngs_modulus_gpa": 14.551, "neighbours": {"Ge": {"Se": {"number": 3.679, "median_distance_angstrom": 2.385}, "Te": {"number": 0.321, "median_distance_angstrom": 2.617}}, "Se": {"Ge": {"number": 0.976, "median_distance_angstrom": 2.385}, "Se": {"number": 0.224, "median_distance_angstrom": 2.367}, "Te": {"number": 0.793, "median_distance_angstrom": 2.588}}, "Te": {"Ge": {"number": 0.11, "median_distance_angstrom": 2.617}, "Se": {"number": 1.022, "median_distance_angstrom": 2.588}, "Te": {"number": 1.088, "median_distance_angstrom": 2.8}}}, "spectrum": {"note": "Near and below the gap it includes the defect states that so fast a quench leaves.", "photon_energy_ev": [0.4, 0.9, 1.4, 1.9, 2.4, 2.9, 3.4, 3.9], "epsilon_2": [0.0, 2.689, 3.391, 7.462, 10.303, 11.793, 10.729, 8.777]}, "notes_on_the_results": {"remarks": ["Cell 1 gave no response to a field. Its gap in r²SCAN is under 0.25 eV, which is too narrow for a finite field.", "Cell 2 gave no response to a field. Its gap in r²SCAN is under 0.25 eV, which is too narrow for a finite field.", "Cell 3 gave no response to a field. Its gap in r²SCAN is under 0.25 eV, which is too narrow for a finite field.", "HSE06's highest filled and lowest empty levels at Γ, which may be a defect's, lie 0.39, 0.33, 0.23, 0.62 eV apart in the cells. It puts the six levels on each side of the gap 0.37 eV further apart, on average, than r²SCAN does.", "The cells' own indices are 3.394, 3.263, 3.581, 3.589, and those cells' mean density is 4.914 g/cm³."]}, "run_times": ["melt and quench on a learned NEP in LAMMPS, and an anneal on PET-MAD-S 1.6, 6 runs (100 atoms): 758 to 1,126 s each on 4 vCPUs (AMD EPYC, Intel Xeon).", "r²SCAN+rVV10 relaxation in VASP, 6 runs (100 atoms): 1,213 to 1,993 s each on 16 vCPUs (AMD EPYC).", "r²SCAN response to a field in VASP, with no result, 3 runs: 110 to 241 s each on 16 vCPUs (AMD EPYC).", "r²SCAN+rVV10 elastic constants in VASP, 6 runs (100 atoms): 1,121 to 2,832 s each on 16 vCPUs (AMD EPYC, Intel Xeon).", "HSE06 levels in VASP, 4 runs (100 atoms): 208 to 299 s each on 16 vCPUs (AMD EPYC, Intel Xeon).", "r²SCAN optical spectrum in VASP, 4 runs (100 atoms): 429 to 1,110 s each on 16 vCPUs (AMD EPYC).", "r²SCAN response to a field in VASP (100 atoms): 2,873 s on 16 vCPUs (Intel Xeon).", "r²SCAN+rVV10 force constants in VASP (100 atoms): 1,300 s on 16 vCPUs (AMD EPYC)."]}